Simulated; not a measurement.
{"material": "Cu(111) on LaB₆(111) (calcium hexaboride structure)", "family": "metal films on borides", "design": {"metal": "Cu(111)", "substrate": "LaB6(111)"}, "interface": "Cu(111) on LaB₆(111) (calcium hexaboride structure)", "metal_structure": "fcc", "model": "A clean film on a clean face, at 0 K. It is strained to a common cell with at least six of its atoms to a layer, and never to a smaller one or a multiple of that, even where the two lattices match, so it usually meets the face at many different sites. The work of adhesion is the work to part them, or twice the metal's surface energy if that is less. The contact angle follows from it by the Young–Dupré equation.", "method": "r²SCAN+rVV10 with PAW at 450 eV, in the DFT code. The learned potential PET-MAD searched for the face's reconstruction and the film's placing, and DFT relaxed the lowest that it found, with the ceramic's lower half held and the film's outer layers rigid. There is no dipole correction. Each material's crystal and surface energy, and an insulator's band edges, were calculated once beforehand, and aren't among this design's timed runs.", "check_against_measurements": {"summary": "The work of adhesion was compared with published wetting, mostly read at second hand (Samsonov 1973, Passerone 2006 and 2007, and others). Nearly all is of liquid drops, whose works were divided by 0.78, the median ratio of the liquids' measured tensions to the calculated surface energies. On 18 pairs, changes were 1.21 J/m² off, against 1.36 for predicting none. All 18 were calculated to wet fully, though 13 were measured at over 90°, perhaps on oxidised faces. Each value is then twice the metal's surface energy, whatever the substrate. With one disputed pair, Cu on TiB₂, the method is no better than predicting no change. The height is unchecked. Those pairs are all on TiB₂, ZrB₂ and HfB₂, so the other borides are unchecked, as are films of Sb, Bi and compounds.", "properties": {"work of adhesion": {"bar": "missed, with an error in a change of 1.21 J/m² where at most 0.45 was allowed, and 55% of signs right where 80% were needed", "least_change_taken_as_resolved": "1.3 J/m²"}}}, "work_of_adhesion_J_per_m2": 2.03, "work_to_part_J_per_m2": 2.03, "work_to_part_before_sides_relax_J_per_m2": 2.39, "work_to_part_by_PET_MAD_J_per_m2": 1.61, "given_back_as_sides_relax_J_per_m2": {"film": 0.08, "ceramic": 0.28}, "contact_angle_degrees": 84, "metal_surface_energy_J_per_m2": 1.85, "ceramic_surface_energy_mean_of_both_faces_J_per_m2": 1.83, "first_layer_above_highest_ceramic_atom_angstrom": 1.84, "first_layer_to_nearest_ceramic_atom": {"Cu–B": {"least_angstrom": 2.06, "mean_angstrom": 2.47, "film_atoms": 16, "film_atoms_near_the_least": 12, "near_means_within_angstrom": 0.35}, "Cu–La": {"least_angstrom": 2.86, "mean_angstrom": 3.36, "film_atoms": 16, "film_atoms_near_the_least": 6, "near_means_within_angstrom": 0.35}}, "in_the_top_angstrom_of_a_cell_of_the_bare_face": "6 B and 1 La", "area_angstrom2": 89.4, "film_principal_strains": [0.0085, 0.0085], "angle_as_laid_between_film_shortest_in_plane_bond_and_face_shortest_repeat_degrees": 30.0, "k_mesh": [3, 3, 1], "crystals": ["LaB₆ is indexed in Pm-3m, with a = 4.147 Å, as DFT relaxed it. It started from the Crystallography Open Database's entry 2104747, which PET-MAD relaxed first."], "structure_relaxed_by_PET_MAD": {"cell_angstrom": [[8.797, 5.079, 0.0], [-0.0, 10.158, 0.0], [0.0, 0.0, 27.162]], "elements": ["B", "B", "B", "B", "B", "B", "B", "B", "B", "La", "La", "La", "B", "B", "B", "B", "B", "B", "B", "B", "B", "B", "B", "B", "B", "B", "B", "B", "B", "B", "La", "La", "La", "B", "B", "B", "B", "B", "B", "B", "B", "B", "B", "B", "B", "B", "B", "B", "B", "B", "B", "La", "La", "La", "B", "B", "B", "B", "B", "B", "B", "B", "B", "B", "B", "B", "B", "B", "B", "B", "B", "B", "La", "La", "La", "B", "B", "B", "B", "B", "B", "B", "B", "B", "Cu", "Cu", "Cu", "Cu", "Cu", "Cu", "Cu", "Cu", "Cu", "Cu", "Cu", "Cu", "Cu", "Cu", "Cu", "Cu", "Cu", "Cu", "Cu", "Cu", "Cu", "Cu", "Cu", "Cu", "Cu", "Cu", "Cu", "Cu", "Cu", "Cu", "Cu", "Cu", "Cu", "Cu", "Cu", "Cu", "Cu", "Cu", "Cu", "Cu", "Cu", "Cu", "Cu", "Cu", "Cu", "Cu", "Cu", "Cu", "Cu", "Cu", "Cu", "Cu", "Cu", "Cu", "Cu", "Cu", "Cu", "Cu", "Cu", "Cu", "Cu", "Cu", "Cu", "Cu"], "positions_angstrom": [[3.741, 4.613, 5.5], [6.673, 9.692, 5.5], [0.809, 9.692, 5.5], [5.865, 11.091, 5.501], [0.0, 0.933, 5.501], [2.933, 6.012, 5.501], [7.989, 14.77, 5.502], [2.125, 4.612, 5.502], [5.057, 9.691, 5.502], [2.932, 1.693, 5.956], [5.864, 6.772, 5.956], [8.796, 11.85, 5.956], [4.993, 3.889, 6.272], [7.925, 8.968, 6.272], [2.061, 8.968, 6.272], [5.864, 12.537, 6.272], [8.796, 7.458, 6.272], [2.932, 7.458, 6.272], [6.736, 3.889, 6.273], [0.872, 3.889, 6.273], [3.804, 8.968, 6.273], [6.746, 13.034, 7.732], [0.881, 2.876, 7.732], [3.814, 7.955, 7.732], [5.864, 4.404, 7.731], [8.796, 9.483, 7.731], [2.932, 9.483, 7.731], [4.982, 2.877, 7.731], [7.914, 7.955, 7.731], [2.05, 7.955, 7.731], [0.002, 10.155, 8.316], [2.934, 5.076, 8.316], [5.866, 10.155, 8.316], [2.052, 2.201, 8.723], [4.984, 7.28, 8.723], [7.917, 12.358, 8.723], [2.932, 10.834, 8.723], [5.864, 5.756, 8.723], [-0.0, 5.756, 8.723], [3.812, 2.201, 8.723], [6.744, 7.28, 8.723], [0.88, 7.28, 8.723], [3.808, 11.345, 10.152], [6.745, 6.262, 10.176], [0.882, 6.264, 10.176], [2.931, 2.711, 10.176], [5.864, 7.784, 10.151], [0.001, 7.79, 10.175], [2.052, 1.183, 10.175], [4.985, 6.261, 10.176], [7.923, 11.344, 10.152], [5.872, 13.565, 10.822], [8.828, 8.446, 10.82], [2.916, 8.445, 10.82], [4.992, 10.662, 11.104], [7.92, 5.585, 11.2], [2.056, 5.585, 11.2], [2.933, 4.066, 11.2], [5.865, 9.149, 11.103], [8.797, 14.223, 11.199], [0.877, 10.662, 11.198], [3.809, 5.585, 11.2], [6.739, 10.662, 11.104], [3.804, 4.561, 12.675], [6.746, 9.648, 12.551], [0.885, 9.661, 12.673], [5.866, 11.17, 12.554], [8.786, 6.089, 12.674], [2.947, 6.089, 12.678], [7.929, 14.716, 12.674], [2.051, 4.583, 12.674], [4.988, 9.648, 12.551], [2.967, 11.826, 12.948], [5.868, 6.807, 12.946], [8.764, 11.83, 12.949], [5.0, 3.866, 13.66], [7.939, 8.953, 13.444], [2.081, 8.972, 13.664], [5.867, 12.55, 13.446], [-0.011, 2.392, 13.661], [2.947, 7.473, 13.665], [6.734, 14.023, 13.664], [0.855, 3.889, 13.663], [3.792, 8.956, 13.442], [12.465, 19.024, 15.439], [12.498, 16.501, 15.678], [12.487, 13.978, 15.495], [12.491, 21.592, 15.441], [10.232, 17.796, 15.408], [10.29, 15.253, 15.447], [10.306, 12.718, 15.408], [10.255, 20.33, 15.437], [8.048, 16.516, 15.445], [8.078, 13.944, 15.445], [8.052, 11.408, 15.682], [8.052, 19.058, 15.496], [14.671, 20.272, 15.405], [14.674, 17.755, 15.497], [14.668, 15.238, 15.506], [14.664, 22.882, 15.679], [13.202, 20.322, 17.502], [13.21, 17.816, 17.59], [13.208, 15.202, 17.591], [13.168, 22.845, 17.591], [11.008, 19.048, 17.501], [10.966, 16.528, 17.552], [11.0, 13.98, 17.556], [11.002, 21.585, 17.501], [8.799, 17.769, 17.556], [8.805, 15.24, 17.497], [8.841, 12.726, 17.552], [8.836, 20.293, 17.592], [15.407, 21.544, 17.553], [15.413, 19.048, 17.556], [15.369, 16.524, 17.594], [15.433, 24.15, 17.592], [13.935, 21.592, 19.606], [13.935, 19.052, 19.606], [13.935, 16.513, 19.606], [13.935, 13.973, 19.606], [11.736, 20.322, 19.606], [11.736, 17.782, 19.606], [11.736, 15.243, 19.606], [11.736, 12.704, 19.606], [9.537, 19.052, 19.606], [9.537, 16.513, 19.606], [9.537, 13.973, 19.606], [9.537, 11.434, 19.606], [7.338, 17.782, 19.606], [7.338, 15.243, 19.606], [7.338, 12.704, 19.606], [7.338, 10.164, 19.606], [12.469, 19.052, 21.662], [12.469, 16.513, 21.662], [12.469, 13.973, 21.662], [12.469, 21.592, 21.662], [10.27, 17.782, 21.662], [10.27, 15.243, 21.662], [10.27, 12.704, 21.662], [10.27, 20.322, 21.662], [8.071, 16.513, 21.662], [8.071, 13.973, 21.662], [8.071, 11.434, 21.662], [8.071, 19.052, 21.662], [14.668, 20.322, 21.662], [14.668, 17.782, 21.662], [14.668, 15.243, 21.662], [14.668, 22.861, 21.662]]}, "structure_relaxed_by_DFT": {"cell_angstrom": [[8.797, 5.079, 0.0], [-0.0, 10.158, 0.0], [0.0, 0.0, 27.162]], "elements": ["B", "B", "B", "B", "B", "B", "B", "B", "B", "La", "La", "La", "B", "B", "B", "B", "B", "B", "B", "B", "B", "B", "B", "B", "B", "B", "B", "B", "B", "B", "La", "La", "La", "B", "B", "B", "B", "B", "B", "B", "B", "B", "B", "B", "B", "B", "B", "B", "B", "B", "B", "La", "La", "La", "B", "B", "B", "B", "B", "B", "B", "B", "B", "B", "B", "B", "B", "B", "B", "B", "B", "B", "La", "La", "La", "B", "B", "B", "B", "B", "B", "B", "B", "B", "Cu", "Cu", "Cu", "Cu", "Cu", "Cu", "Cu", "Cu", "Cu", "Cu", "Cu", "Cu", "Cu", "Cu", "Cu", "Cu", "Cu", "Cu", "Cu", "Cu", "Cu", "Cu", "Cu", "Cu", "Cu", "Cu", "Cu", "Cu", "Cu", "Cu", "Cu", "Cu", "Cu", "Cu", "Cu", "Cu", "Cu", "Cu", "Cu", "Cu", "Cu", "Cu", "Cu", "Cu", "Cu", "Cu", "Cu", "Cu", "Cu", "Cu", "Cu", "Cu", "Cu", "Cu", "Cu", "Cu", "Cu", "Cu", "Cu", "Cu", "Cu", "Cu", "Cu", "Cu"], "positions_angstrom": [[3.741, 4.613, 5.5], [6.673, 9.692, 5.5], [0.809, 9.692, 5.5], [5.865, 11.091, 5.501], [0.0, 0.933, 5.501], [2.933, 6.012, 5.501], [7.989, 14.77, 5.502], [2.125, 4.612, 5.502], [5.057, 9.691, 5.502], [2.932, 1.693, 5.956], [5.864, 6.772, 5.956], [8.796, 11.85, 5.956], [4.993, 3.889, 6.272], [7.925, 8.968, 6.272], [2.061, 8.968, 6.272], [5.864, 12.537, 6.272], [8.796, 7.458, 6.272], [2.932, 7.458, 6.272], [6.736, 3.889, 6.273], [0.872, 3.889, 6.273], [3.804, 8.968, 6.273], [6.746, 13.034, 7.732], [0.881, 2.876, 7.732], [3.814, 7.955, 7.732], [5.864, 4.404, 7.731], [8.796, 9.483, 7.731], [2.932, 9.483, 7.731], [4.982, 2.877, 7.731], [7.914, 7.955, 7.731], [2.05, 7.955, 7.731], [0.002, 10.155, 8.316], [2.934, 5.076, 8.316], [5.866, 10.155, 8.316], [2.052, 2.201, 8.723], [4.984, 7.28, 8.723], [7.917, 12.358, 8.723], [2.932, 10.834, 8.723], [5.864, 5.756, 8.723], [0.0, 5.756, 8.723], [3.812, 2.201, 8.723], [6.744, 7.28, 8.723], [0.88, 7.28, 8.723], [3.81, 11.343, 10.15], [6.75, 6.259, 10.17], [0.886, 6.26, 10.17], [2.931, 2.716, 10.171], [5.864, 7.785, 10.151], [0.0, 7.795, 10.171], [2.045, 1.182, 10.17], [4.978, 6.259, 10.17], [7.918, 11.343, 10.151], [5.863, 13.557, 10.674], [8.806, 8.46, 10.672], [2.921, 8.459, 10.67], [4.988, 10.663, 11.095], [7.913, 5.589, 11.178], [2.047, 5.588, 11.177], [2.932, 4.059, 11.178], [5.864, 9.146, 11.096], [8.795, 14.216, 11.178], [0.883, 10.667, 11.178], [3.814, 5.59, 11.177], [6.74, 10.663, 11.096], [3.809, 4.57, 12.641], [6.749, 9.646, 12.53], [0.879, 9.652, 12.642], [5.863, 11.18, 12.53], [8.794, 6.093, 12.641], [2.933, 6.094, 12.64], [7.919, 14.726, 12.641], [2.051, 4.574, 12.64], [4.977, 9.645, 12.529], [2.985, 11.819, 12.919], [5.865, 6.834, 12.919], [8.741, 11.819, 12.92], [5.001, 3.88, 13.618], [7.96, 8.943, 13.397], [2.073, 8.966, 13.62], [5.863, 12.58, 13.396], [-0.004, 2.392, 13.619], [2.935, 7.471, 13.619], [6.727, 14.035, 13.62], [0.858, 3.885, 13.619], [3.764, 8.946, 13.394], [12.467, 19.02, 15.416], [12.496, 16.5, 15.66], [12.481, 13.98, 15.453], [12.492, 21.602, 15.417], [10.226, 17.796, 15.378], [10.291, 15.255, 15.42], [10.304, 12.725, 15.378], [10.245, 20.331, 15.414], [8.044, 16.52, 15.42], [8.073, 13.943, 15.419], [8.048, 11.411, 15.663], [8.054, 19.057, 15.455], [14.671, 20.272, 15.377], [14.671, 17.761, 15.454], [14.667, 15.24, 15.436], [14.663, 22.886, 15.66], [13.205, 20.322, 17.463], [13.212, 17.818, 17.549], [13.212, 15.195, 17.542], [13.164, 22.848, 17.549], [11.004, 19.044, 17.463], [10.964, 16.526, 17.514], [11.0, 13.981, 17.516], [10.997, 21.59, 17.463], [8.795, 17.771, 17.516], [8.804, 15.24, 17.466], [8.837, 12.726, 17.514], [8.832, 20.29, 17.55], [15.406, 21.546, 17.514], [15.412, 19.046, 17.515], [15.357, 16.523, 17.544], [15.434, 24.159, 17.543], [13.936, 21.589, 19.55], [13.936, 19.05, 19.55], [13.936, 16.511, 19.55], [13.936, 13.971, 19.55], [11.737, 20.32, 19.55], [11.737, 17.78, 19.55], [11.737, 15.241, 19.55], [11.737, 12.702, 19.55], [9.537, 19.05, 19.55], [9.537, 16.511, 19.55], [9.538, 13.971, 19.55], [9.538, 11.432, 19.55], [7.338, 17.78, 19.55], [7.338, 15.241, 19.55], [7.338, 12.702, 19.55], [7.338, 10.162, 19.55], [12.47, 19.05, 21.606], [12.47, 16.511, 21.606], [12.47, 13.971, 21.606], [12.47, 21.589, 21.606], [10.27, 17.78, 21.606], [10.27, 15.241, 21.606], [10.27, 12.702, 21.606], [10.27, 20.32, 21.606], [8.071, 16.511, 21.606], [8.071, 13.971, 21.606], [8.071, 11.432, 21.606], [8.071, 19.05, 21.606], [14.669, 20.32, 21.606], [14.669, 17.78, 21.606], [14.669, 15.241, 21.606], [14.669, 22.859, 21.606]]}, "notes_on_the_results": {"warnings": ["The ceramic's top, from which the height is taken, is at its highest B, and 0.23 Å above the bare face's. Of the atoms in its outer 1 Å, 6 of 18 B have risen by 0.23 Å. The rest have kept their heights within 0.1 Å."]}, "run_times": ["search of a film's placings with PET-MAD (148 atoms): 93 s on 16 vCPUs (AMD EPYC).", "r²SCAN+rVV10 relaxation of a slab, 5 runs (64 to 148 atoms): 52 to 338 s each on 16 vCPUs (AMD EPYC, Intel Xeon)."]}